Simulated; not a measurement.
{"formula": "SiP2O7", "space_group": "Pa-3", "property": "relaxed structure and ground state", "method": {"name": "LDA", "program": "dft", "in_general": "The crystal is relaxed with density functional theory in a plane-wave PAW code, using LDA, the local density approximation, with spin. DFT starts from a learned potential's guess (PET-MAD or PET-OMat) where that lies near the starting structure, and from the starting structure too where the guess goes far. A few collinear magnetic orders are tried wherever a moment survives, and the relaxation keeps the starting symmetry unless such an order lowers it. All this is at 0 K, for perfectly ordered crystals, without zero-point energy, spin–orbit coupling, a Hubbard U or long-range dispersion forces.", "caveats": ["Its PAW files were made for PBE, and in tests two programs' LDA formation energies typically differed by 0.01 eV per atom, and by 0.02 in oxides.", "This is the small average cell, with straight P–O–P links. The real cubic crystal has a cell 27 times as large, in which most are bent."]}, "values": {"volume_Å3_per_atom": 11.08, "density_g_per_cm3": 3.03, "formation_energy_eV_per_atom": -2.657, "band_gap_eV": 5.96, "least_direct_gap_eV": 5.96, "magnetic_order": "none"}, "structure": {"cell": {"a": 7.624}, "sites": [["Si", "4a", 0, 0, 0], ["P", "8c", 0.3802, 0.3802, 0.3802], ["O", "4b", 0.5, 0.5, 0.5], ["O", "24d", 0.0611, 0.6934, 0.3965]], "relaxed_in": "LDA", "starting_structure": "a calculated one from the Materials Project", "before_relaxation": {"space_group": "Pa-3", "cell": {"a": 7.734}, "sites": [["Si", "4a", 0, 0, 0], ["P", "8c", 0.381, 0.381, 0.381], ["O", "4b", 0.5, 0.5, 0.5], ["O", "24d", 0.0609, 0.6952, 0.3988]]}}, "notes_on_the_results": {"notes": ["Relaxed SiP₂O₇: space group Pa-3, 40 atoms in the primitive cell, 11.08 Å³ per atom, 3.03 g/cm³", "Neighbours: Si has 6 O at 1.74 Å [SiO₆ octahedron]. P has 4 O (3 at 1.50 and 1 at 1.58 Å). O1 has 2 P at 1.58 Å (180° apart). O2 has 1 P at 1.50 Å and 1 Si at 1.74 Å (P–O–Si 158°).", "Formation energy: −2.657 eV per atom, from Si (space group Fd-3m), black P (space group Cmce; measured enthalpies start from red P or else from white P, which lies higher) and O₂ molecules.", "Magnetism: no moments survive from a start with parallel spins.", "Band gap (LDA): 5.96 eV, direct, at Γ."]}, "run_times": {"this_calculation": ["The learned potential PET-MAD, first guess at the structure, which DFT may not use (40 atoms): 16 s on 4 vCPUs (AMD EPYC).", "LDA single point, 2 runs (40 atoms): 11 s (5×5×5 k-mesh) and 12 s (3×3×3 k-mesh, spin-polarised) on 4 vCPUs (AMD EPYC).", "LDA relaxation (40 atoms, 3×3×3 k-mesh, 6 steps): 12 s on 4 vCPUs (AMD EPYC).", "LDA single point with band energies, 2 runs (40 atoms, 3×3×3 k-mesh): 6 s (bands at 2 k-points) and 14 s (bands at 15 k-points) on 4 vCPUs (AMD EPYC).", "Together these used 4.7 vCPU-minutes."]}}